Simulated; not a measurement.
{"formula": "Fe13Ge3", "space_group": "Pm-3m", "property": "pair of antisites", "of": {"defect": "Fe and Ge on each other's sites", "charge": 0}, "method": {"name": "r²SCAN supercell, relaxed in a fixed cell", "program": "dft", "known_error": "It wasn't checked against measurement; in seven tests a larger cell changed it by up to 0.34 eV, and may change it by more where the two atoms aren't neighbours or leave their sites."}, "notes": ["Those differ slightly, which adds to the error of any difference between the runs, and can by itself fail a check.", "Two nearby atoms of unlike elements, from among Fe and Ge, were exchanged in a ferromagnetic supercell of 64 atoms that repeats every 10.0 Å, and all atoms were relaxed in the fixed cell.", "An element's sites are numbered in the order in which the structure lists them.", "The remaining notes are on the crystal's structure and ground state.", "r²SCAN puts the magnetic metals Cr, Fe and Co too low in energy beside many of their compounds, so one that has been made can seem unstable, most of all where that element is among its competing phases.", "r²SCAN can give a metal moments that are too large, or that the real one lacks, and can choose the wrong order."], "values": {"energy_to_exchange_two_nearby_atoms_eV": 0.02}, "structure": {"cell": {"a": 5.775}, "sites": [["Fe", "1a", 0, 0, 0], ["Fe", "1b", 0.5, 0.5, 0.5], ["Fe", "3c", 0, 0.5, 0.5], ["Fe", "8g", 0.2543, 0.2543, 0.2543], ["Ge", "3d", 0.5, 0, 0]], "relaxed_in": "r²SCAN", "starting_structure": "a calculated one from the Materials Project"}, "ground_state": {"method": "r²SCAN", "program": "dft", "energy_above_hull_meV_per_atom": 31, "magnetic_order": "ferromagnetic"}, "notes_on_the_results": {"notes": ["The cheapest pair is Fe3–Ge (2.89 Å), whose exchange takes 0.02 eV.", "The mean distance to the atoms that were nearest to each site goes from 2.49 to 2.49 Å with Ge on Fe3's site (8 Fe) and from 2.52 to 2.49 Å with Fe on Ge's site (8 Fe).", "The exchanged atoms' moments: Fe +2.8 μB, against +2.7 on its own site. Each is counted in a sphere whose size follows the atom's shortest bond, so part of a change can come from that. It changes the crystal's net moment by +0.33 μB.", "A learned potential (PET-OMat) gave DFT its first guesses, and found no other low minimum by pushing the atoms around this pair, leaving aside any in which it goes back. Also relaxed: Fe2–Ge (4.08 Å), 0.03 eV higher; Fe4–Ge (2.52 Å), 0.03 eV higher; Fe1–Ge (2.89 Å), 0.78 eV higher. Part of that comparison is only on the relaxation's coarser k-points."]}, "run_times": {"this_property": ["The learned potential PET-OMat, relaxations of a supercell with an antisite pair (64 atoms, 4 defect positions): 28 s on 16 vCPUs (AMD EPYC).", "r²SCAN relaxation in a fixed cell, 5 runs (64 atoms, 3×3×3 k-mesh, spin-polarised): from 1.7 min (4 steps) to 3.0 min (5 steps) on 16 vCPUs (AMD EPYC), summing to 12 min.", "r²SCAN single point, 7 runs (spin-polarised): from 20 s (16 atoms, 864 k-points) to 13 min (64 atoms, 6×6×6 k-mesh) on 16 vCPUs (AMD EPYC), summing to 41 min.", "r²SCAN single point (16 atoms, 108 k-points, spin-polarised): 12 s on 4 vCPUs (AMD EPYC).", "r²SCAN single point, with its SCF unconverged (64 atoms, 3×3×3 k-mesh, spin-polarised): 69 min on 16 vCPUs (Intel Xeon).", "r²SCAN single point (64 atoms, 3×3×3 k-mesh, spin-polarised): 30 min on 32 vCPUs (AMD EPYC).", "Together these used 49 vCPU-hours.", "Its runs, timed or not, include those on the perfect crystal."]}}